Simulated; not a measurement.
{"formula": "Co2AlGe2", "space_group": "P-3m1", "property": "relaxed structure and formation energy", "method": {"name": "r²SCAN", "program": "dft", "known_error": "On alloys and other crystals with few anions or none in our tests, it missed measured formation enthalpies by 0.05 eV per atom and volumes by 1.5% on average. Its competing phases and elements may have used one too. Put on one zero, their energies agreed within 0.13 meV per atom in nine of ten, but about one magnetic run in fifty ended in another state."}, "notes": ["A learned potential took the relaxation's first steps, and DFT finished it. No distortion of lower symmetry was looked for, except any that an order of spins or orbitals brings, so the crystal may be unstable against one.", "The hull is built from a list of measured and predicted phases of these elements, in the same method. Most of those were relaxed by a learned potential and then loosely by DFT, which in a few left the potential's cell as it was.", "In our tests the cohesive energies of 22 transition metals missed by 0.4 eV per atom on average, and a compound carries its elements' errors in proportion.", "The states at the Fermi level are averaged over about 0.1 eV.", "The formation energy is relative to ferromagnetic fcc Co (lower in r²SCAN than its usual form), fcc Al and diamond Ge.", "Our list of phases has no other structure of this formula, so none was compared.", "r²SCAN puts the magnetic metals Cr, Fe and Co too low in energy beside many of their compounds, so one that has been made can seem unstable, most of all where that element is among its competing phases. In our tests, the formation energies of CoSb, Co₂P, Zr₂Co, HfCo₂, FeGe, FeSi and Cr₃Si lay about 0.1 to 0.2 eV per atom above measured ones, but those of Pt's alloys with Cr or Fe (CrPt₃, FePt, FePt₃ and Fe₃Pt) lay about as far below."], "values": {"formation_energy_eV_per_atom": -0.175, "energy_above_hull_meV_per_atom": 81, "cohesive_energy_eV_per_atom": 4.34, "band_gap_eV": 0.0, "states_at_fermi_level_per_eV_per_atom": 0.34, "unenhanced_sommerfeld_coefficient_mJ_per_K2_per_mol_of_atoms": 0.8, "density_g_per_cm3": 7.28, "volume_Å3_per_atom": 13.23, "magnetic_order": "none", "dimensions_of_bonding": 3, "is_polar": false, "nearest_neighbours_Å": {"Co–Ge": 2.36, "Co–Al": 2.44}, "neighbours": {"Co": "5 Ge (2 at 2.36 and 3 at 2.48 Å), 3 Al at 2.44 Å and 3 Co at 2.75 Å", "Al": "6 Co at 2.44 Å and 6 Ge at 2.83 Å", "Ge": "5 Co (2 at 2.36 and 3 at 2.48 Å), 3 Ge at 2.75 Å and 3 Al at 2.83 Å"}, "lowest_mixture_of_other_formulas": [{"formula": "CoAl", "space_group": "Pm-3m", "share_of_atoms": 0.4, "formation_energy_eV_per_atom": -0.537, "structure_is_from": "the Materials Project"}, {"formula": "CoGe", "space_group": "Pnma", "share_of_atoms": 0.4, "formation_energy_eV_per_atom": -0.104, "structure_is_by_analogy": true}, {"formula": "Ge", "share_of_atoms": 0.2}], "energy_above_that_mixture_meV_per_atom": 81}, "structure": {"cell": {"a": 4.023, "c": 4.72}, "sites": [["Co", "2d", "1/3", "2/3", 0.1565], ["Al", "1a", 0, 0, 0], ["Ge", "2d", "1/3", "2/3", 0.6564]], "relaxed_in": "r²SCAN", "before_relaxation": {"source": "a calculated one from the Alexandria database", "space_group": "P-3m1", "cell": {"a": 4.08, "c": 4.763}, "sites": [["Co", "2d", "1/3", "2/3", 0.1547], ["Al", "1a", 0, 0, 0], ["Ge", "2d", "1/3", "2/3", 0.6553]]}}, "notes_on_the_results": {"notes": ["The relaxed crystal is itself among the listed phases, one built by analogy with a form of Co₂AlSi₂.", "No lower state came from starting with parallel or opposed spins."]}, "run_times": {"relaxation_and_ground_state": ["The learned potential PET-OMat, first guess at the structure, which DFT may not use (5 atoms): 8 s on 4 vCPUs (Intel Xeon).", "r²SCAN single point, 11 runs: from 5 s (5 atoms, 486 k-points, light settings) to 16 s (10 atoms, 432 k-points, spin-polarised, light settings) on 4 vCPUs, summing to 85 s.", "r²SCAN relaxation, 2 runs (5 atoms): 8 s (648 k-points, 8 steps) and 9 s (1,617 k-points, 4 steps) on 4 vCPUs (AMD EPYC 9R45).", "r²SCAN single point with band energies (5 atoms, 900 k-points, bands at 376 k-points): 33 s on 4 vCPUs (AMD EPYC 7R43).", "Together these used 9.5 vCPU-minutes."]}}